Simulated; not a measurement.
{"formula": "CsSF5", "space_group": "P2_1/m", "property": "electric field gradients and quadrupole couplings", "method": {"name": "r²SCAN", "program": "dft", "known_error": "In our tests on 74 crystals, 83 quadrupole couplings of various elements lay typically 10% from the measured ones, and within 25% four times in five, though small ones can be far off."}, "notes": ["The gradients are for atoms at rest. Vzz is the tensor's principal value of largest size. A coupling is the size of eQVzz/h, for the isotope's tabulated quadrupole moment Q (Stone, IAEA, INDC(NDS)-0833, 2021). A site's number counts its element's sites in the structure's order.", "The remaining notes are on the crystal's structure and ground state.", "The gap of a halide in r²SCAN is typically 25 to 35% too narrow, by our tests."], "caution": "Some of these results are doubtful; see the notes after them.", "values": {"sites": {"Cs": {"Vzz_1e21_V_per_m2": -2.89, "asymmetry": 0.88, "isotope": "133Cs", "quadrupole_coupling_size_MHz": 0.24, "highest_NQR_line_MHz": 0.047}, "S": {"Vzz_1e21_V_per_m2": -13.8, "asymmetry": 0.01, "Vzz_axis": "towards a neighbouring F", "isotope": "33S", "quadrupole_coupling_size_MHz": 23.1, "highest_NQR_line_MHz": 11.6}, "F1": {"Vzz_1e21_V_per_m2": 28.2, "asymmetry": 0.02}, "F2": {"Vzz_1e21_V_per_m2": 20.4, "asymmetry": 0.08}, "F3": {"Vzz_1e21_V_per_m2": 17.6, "asymmetry": 0.06}}}, "structure": {"cell": {"a": 5.216, "b": 6.44, "c": 8.11, "beta": 106.37}, "sites": [["Cs", "2e", 0.1769, 0.25, 0.2967], ["S", "2e", 0.3102, 0.25, 0.8122], ["F", "2e", 1.0001, 0.25, 0.7029], ["F", "4f", 0.2212, 0.0643, 0.9362], ["F", "4f", 0.3381, 0.0512, 0.6624]], "relaxed_in": "r²SCAN", "starting_structure": "a calculated one from the Alexandria database"}, "ground_state": {"method": "r²SCAN", "program": "dft", "energy_above_hull_meV_per_atom": 0, "magnetic_order": "none"}, "notes_on_the_results": {"notes": ["By Löwdin's projections, S's p orbital along the axis of Vzz holds 0.99 electrons, and the two across it 0.72 each on average. These counts move charge from anions to cations, so they compare only between sites with like neighbours, and to about 0.03 electron. In our tests such counts followed large changes of a gradient, but not always those of about 10%.", "Where the asymmetry is near 1, Vzz's sign and axis say little."]}, "run_times": {"this_property": ["r²SCAN single point with electric field gradients (14 atoms, 144 k-points): 19 s on 4 vCPUs (Intel Xeon).", "r²SCAN single point (14 atoms, 144 k-points): 38 s on 4 vCPUs (Intel Xeon).", "Together these used 3.8 vCPU-minutes."]}}